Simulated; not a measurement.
{"formula": "SrIr2GaGe", "space_group": "P4/nmm", "property": "orbital make-up of the electronic states", "method": {"name": "r²SCAN, with Löwdin's projections of the states", "program": "our DFT code", "known_error": "In our tests on 61 crystals, our DFT code and VASP agreed within 0.05 eV on a centre and 1 point on a share nine times in ten, but another choice of orbitals often changes a share by 10 to 60% of itself, and typically moves a centre by 0.1 eV, or by 0.3 for an early metal's d and 0.7 for a metal's p."}, "notes": ["Our DFT code projects the states on free atoms' orbitals, made orthogonal by Löwdin's method, and our own script averages over energy, so counts and shares are approximate.", "A shell's centre is the mean energy of the middle 80% of its filled states, over all its element's atoms, and its marks are the means around their 10% and 90% points. Its count includes its share of the bonds, so a formally empty shell has one too.", "Energies are from the Fermi level, and states are counted down to −12 eV, or −17 for Ga 4s, Ga 4p, Ge 4s and Ge 4p. A shell may have gaps between its marks, so its centre is a mean and needn't be a level. Weight in a distant band can pull a mark far out, and the centre too.", "Densities of states are of both spins, and are converged to about 5%, except beside narrow peaks and in dips. Those at the Fermi level are averaged over about 0.1 eV, so beside a steep edge they take in its tail.", "The rest of the states lies in shells that aren't named, such as most elements' outer s, or in no orbital, as between the atoms. Most metals' empty p shells aren't projected on, so their neighbours' counts and shares take in part of that weight.", "The empty d shell of Sr is projected on for the shares, and not for the counts.", "The d shell of Sr is wide enough to take in part of the neighbours' states, so its weight at the Fermi level can be too high.", "These states are calculated without spin–orbit coupling, which would split Ir 5d."], "values": {"filled_shells": {"Ir 5d": {"electrons_per_atom": 8.2, "centre_eV": -2.78, "lower_mark_eV": -5.0, "upper_mark_eV": -1.4}, "Ga 4s": {"electrons_per_atom": 1.2, "centre_eV": -6.88, "lower_mark_eV": -9.2, "upper_mark_eV": -2.3}, "Ga 4p": {"electrons_per_atom": 2.1, "centre_eV": -3.71, "lower_mark_eV": -7.5, "upper_mark_eV": -0.8}, "Ge 4s": {"electrons_per_atom": 1.5, "centre_eV": -9.6, "lower_mark_eV": -10.7, "upper_mark_eV": -4.4}, "Ge 4p": {"electrons_per_atom": 3.0, "centre_eV": -4.05, "lower_mark_eV": -5.9, "upper_mark_eV": -1.3}}, "states_at_the_fermi_level_per_eV_per_atom": 0.35, "mean_states_per_eV_per_atom_in_ranges_from_the_fermi_level": {"−1.5 to 0 eV": 0.43, "−0.3 to 0 eV": 0.34, "0 to 0.3 eV": 0.38, "0 to 1.5 eV": 0.48}, "shares_at_the_fermi_level_percent": {"Ir 5d": 38, "Ga 4p": 18, "Sr 4d": 16, "Ge 4p": 11, "Ga 4s": 4, "Ge 4s": 3, "the rest": 9}, "states_at_the_fermi_level_per_eV_per_atom_of_its_element": {"Sr 4d": 0.29, "Ir 5d": 0.33, "Ga 4s": 0.064, "Ga 4p": 0.32, "Ge 4s": 0.054, "Ge 4p": 0.2}}, "structure": {"origin_choice": 2, "cell": {"a": 4.24, "c": 10.428}, "sites": [["Sr", "2c", 0.25, 0.25, 0.2495], ["Ir", "2a", 0.75, 0.25, 0], ["Ir", "2c", 0.25, 0.25, 0.6337], ["Ga", "2b", 0.75, 0.25, 0.5], ["Ge", "2c", 0.25, 0.25, 0.8751]], "relaxed_in": "r²SCAN", "starting_structure": "a calculated one from the Open Quantum Materials Database"}, "ground_state": {"method": "r²SCAN", "program": "our DFT code", "energy_above_hull_meV_per_atom": 8, "magnetic_order": "none"}, "notes_on_the_results": {"notes": ["Within 1.5 eV of the Fermi level the density of states, per eV and atom and averaged over about 0.1 eV, is highest (0.80) at −1.30 eV. Within 1.5 eV of the Fermi level it is lowest (0.31) at −0.60 eV."]}, "run_times": {"this_property": ["Our DFT code, r²SCAN single point with density of states, 2 runs (10 atoms, 324 k-points, 1,792-point k-mesh for the density of states): 18 to 21 s each on 16 vCPUs (AMD EPYC).", "Of these, the runs added for the analysis of the shells (methods run: r²SCAN) used 4.8 vCPU-minutes.", "Of these, the runs added for the analysis of the Fermi level (methods run: r²SCAN) used 5.6 vCPU-minutes.", "A calculation may also rest on runs that weren't added for it."]}}